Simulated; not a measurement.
{"formula": "HfTa(PO4)3", "space_group": "R3c", "property": "refractive index and optical absorption", "method": {"name": "r²SCAN by independent particles, moved to HSE06's gap, without excitons, local fields, phonons or spin–orbit coupling", "program": "dft", "known_error": "In our tests on 54 crystals with direct gaps over 1.2 eV, it missed the refractive index measured below the gap by 3% on average, while Abbe numbers were about a quarter too high, and absorption near the edge was often only half the measured."}, "notes": ["The onsets share the error of HSE06's gap. In our tests on 35 oxides of early transition metals to which it gave over 4 eV, HSE06's gap was always wider than the measured one, mostly an edge of absorption, by 1.0 eV on average.", "Coordinates of k are in the reciprocal axes of the conventional cell.", "The remaining notes are on the crystal's structure and ground state.", "In a wide-gap oxide of Ti, V, Nb, Ta, Mo or W, the gap in r²SCAN is typically 0 to 15% below the measured edge of absorption, by our tests."], "caution": "Some of these results are doubtful; see the notes after them.", "values": {"refractive_index_at_long_wavelengths": 1.68, "electronic_permittivity": 2.82, "refractive_index_at_589_nm": 1.7, "refractive_index_at_589_nm_by_polarisation": {"across c": 1.71, "along c": 1.7}, "birefringence_at_long_wavelengths": 0.008, "birefringence_at_589_nm": 0.008, "abbe_number": 41, "onset_of_direct_absorption_at_1_per_μm_eV": 5.58, "onset_above_band_gap_eV": 0.04, "onset_of_direct_absorption_at_10_per_μm_eV": 5.86, "direct_absorption_at_589_nm_per_μm": 0, "efficiency_of_an_ideal_solar_cell_0.5_μm_thick_by_direct_absorption_percent": 0.0}, "structure": {"cell": {"a": 8.774, "c": 22.51}, "sites": [["Hf", "6a", 0, 0, -0.0016], ["Ta", "6a", 0, 0, 0.215], ["P", "18b", 0.0564, 0.3805, 0.2745], ["O", "18b", 0.0225, 0.1966, 0.5534], ["O", "18b", 0.0445, 0.1999, 0.2649], ["O", "18b", 0.1447, 0.4601, 0.618], ["O", "18b", 0.1742, 0.4663, 0.3296]], "relaxed_in": "r²SCAN", "starting_structure": "a calculated one from the Materials Project"}, "ground_state": {"method": "r²SCAN", "program": "dft", "energy_above_hull_meV_per_atom": 0, "magnetic_order": "none"}, "notes_on_the_results": {"notes": ["Every transition is moved up by 1.16 eV, which makes the least direct gap 5.54 eV, as in HSE06. That is also its band gap.", "The transition across r²SCAN's least direct gap, at the zone-boundary point k = (0, 0.5, 1), is weak: its Kane energy 2|p|²/m is 0.05 eV, as a mean over polarisations (0.02 across c and 0.11 along c). The first transition at that point whose mean Kane energy is 1 eV or more lies 0.93 eV higher.", "The polarisations' onsets lie close together: their spread, from where one reaches 1 per μm to where all do, is 0.06 eV.", "Up to 13 eV, the mean ε₂, smoothed, has peaks of 3.2 at 6.4 eV, 3.5 at 8.1 eV and 3.0 at 12.7 eV.", "Spin–orbit coupling, which is left out, narrows the least direct gap by 0.08 eV, and may move the onsets by as much."]}, "run_times": {"this_property": ["HSE06 single point with band energies (34 atoms, 16 k-points, bands at 3 k-points): 64 s on 16 vCPUs (AMD EPYC).", "r²SCAN single point with independent-particle optics, 2 runs (34 atoms, 50 k-points): 88 s (1 k-point for the optics, 80 empty bands) and 24 min (125 empty bands) on 4 vCPUs (AMD EPYC).", "Together these used 2.0 vCPU-hours."]}}